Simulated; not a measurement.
{"formula": "Mn2SiO4", "space_group": "Pnma", "property": "relaxed structure and ground state", "method": {"name": "revPBE", "program": "dft", "in_general": "The crystal is relaxed with density functional theory in a plane-wave PAW code, using revPBE, a GGA functional, with spin. DFT starts from a learned potential's guess (PET-MAD or PET-OMat) where that lies near the starting structure, and from the starting structure too where the guess goes far. A few collinear magnetic orders are tried wherever a moment survives, and the relaxation keeps the starting symmetry unless such an order lowers it. All this is at 0 K, for perfectly ordered crystals, without zero-point energy, spin–orbit coupling, a Hubbard U or long-range dispersion forces."}, "caution": "Some of these results are doubtful; see the notes after them.", "values": {"volume_Å3_per_atom": 12.11, "density_g_per_cm3": 3.95, "formation_energy_eV_per_atom": -1.866, "band_gap_eV": 1.57, "least_direct_gap_eV": 1.57, "magnetic_order": "antiferromagnetic", "net_spin_moment_μB_per_formula_unit": 0.0, "largest_atomic_spin_moment_μB": 4.17}, "structure": {"cell": {"a": 10.767, "b": 6.345, "c": 4.965}, "sites": [["Mn", "4a", 0, 0, 0], ["Mn", "4c", 0.2168, 0.25, 0.4854], ["Si", "4c", 0.4036, 0.25, 0.9256], ["O", "4c", 0.0469, 0.25, 0.7119], ["O", "4c", 0.406, 0.25, 0.2564], ["O", "8d", 0.1634, 0.5405, 0.2863]], "relaxed_in": "revPBE", "starting_structure": "a measured one from the Crystallography Open Database", "before_relaxation": {"space_group": "Pnma", "cell": {"a": 10.6, "b": 6.258, "c": 4.903}, "sites": [["Mn", "4a", 0, 0, 0], ["Mn", "4c", 0.2197, 0.25, 0.488], ["Si", "4c", 0.4034, 0.25, 0.9275], ["O", "4c", 0.044, 0.25, 0.711], ["O", "4c", 0.4069, 0.25, 0.2577], ["O", "8d", 0.1636, 0.5417, 0.2874]]}}, "measured": ["Measured at an unlisted temperature: a = 10.600 Å, b = 6.258 Å and c = 4.903 Å (Yamazaki and Toraya, Journal of Applied Crystallography, 1999; COD 9015849). The relaxed volume is 4.3% larger. In the measured cell, the relaxed fractional coordinates put every atom within 0.04 Å of its measured place."], "notes_on_the_results": {"notes": ["Relaxed Mn₂SiO₄: space group Pnma, 28 atoms in the primitive cell, 12.11 Å³ per atom, 3.95 g/cm³", "Neighbours: Mn1 has 6 O (2 at 2.19, 2 at 2.24 and 2 at 2.28 Å) [MnO₆ octahedron, angles 72 to 108°]. Mn2 has 6 O at 2.15 to 2.38 Å [MnO₆ octahedron, uneven bonds, angles 68 to 116°]. Si has 4 O (1 at 1.64, 2 at 1.66 and 1 at 1.69 Å) [SiO₄ tetrahedron, angles 103 to 115°]. O1 has 1 Si at 1.69 Å and 3 Mn (1 at 2.15 and 2 at 2.19 Å). O2 has 1 Si at 1.64 Å and 3 Mn (2 at 2.24 and 1 at 2.33 Å). O3 has 1 Si at 1.66 Å and 3 Mn (1 at 2.17, 1 at 2.28 and 1 at 2.38 Å). The shortest Mn–Si distance is 2.84 Å, Mn–Mn 3.17 Å and Si–Si 3.86 Å.", "Formation energy: −1.866 eV per atom, from α-Mn (space group I-43m, taken as ferrimagnetic, unlike the real metal), Si (space group Fd-3m) and O₂ molecules.", "Magnetism: antiferromagnetic, with no net moment. Spins are parallel out to 3.44 Å, and opposed in all of the Mn1–Mn2 pairs at 3.71 Å and in all at 3.81 Å. The spins form alternating (001) layers, 2.5 Å apart. The moments within atomic spheres, whose radii are about 0.4 of each atom's shortest bond and so grow with it, are Mn1 ±4.17, Mn2 ±4.13, O1 ±0.04, O2 ±0.07 μB.", "This is the lowest state found from 37 collinear starts. On the structure relaxed from parallel spins, rougher runs with fewer k-points give the states these energies in meV per Mn, by the share of pairs that are opposed: all of Mn1–Mn1 at 3.18 Å, half of Mn1–Mn2 at 3.75 Å and all of Mn1–Mn1 at 5.96 Å, −50; all of Mn1–Mn1 at 3.18 Å, half of Mn1–Mn2 at 3.75 Å and none of Mn1–Mn1 at 5.96 Å, −50; this order (none of Mn1–Mn1 at 3.18 Å and all of Mn1–Mn2 at 3.75 Å), −50; parallel, 0. With each relaxed and with the full k-points, this state lies 52 meV per Mn below parallel spins. The order that is lowest in the list has no final run to set against this one, so the pattern of the opposed spins is in doubt. The list leaves out further states, from −49 up.", "By our own fit to the orders' energies, the Mn1–Mn1 pairs at 3.18 Å favour opposed spins, yet this order has them parallel. So a non-collinear order, which this search leaves out, is likely to be lower.", "Band gap (revPBE): 1.57 eV, direct, at Γ. The valence bands are as high at the zone-boundary point k = (0.5, 0, 0), to within 0.01 eV. Here k is in the reciprocal axes of the conventional cell."], "on_the_method": {"caveats": ["The order that is lowest in the list has no final run to set against this one, so the pattern of the opposed spins is in doubt."]}}, "run_times": {"this_calculation": ["The learned potential PET-OMat, first guess at the structure, which DFT may not use (28 atoms): 11 s on 4 vCPUs (Intel Xeon).", "revPBE single point, 36 runs (28 atoms, spin-polarised): from 11 s to 50 s (both of those: 16 k-points, light settings) on 4 vCPUs, summing to 16 min.", "revPBE single point, 6 runs (spin-polarised): from 9 s (56 atoms, 12 k-points, light settings) to 28 s (28 atoms, 120 k-points) on 16 vCPUs (AMD EPYC), summing to 1.8 min.", "revPBE relaxation, 3 runs (28 atoms, 36 k-points, spin-polarised): from 32 s (7 steps) to 69 s (11 steps) on 16 vCPUs (AMD EPYC), summing to 2.5 min.", "revPBE single point with band energies, 2 runs (28 atoms, 120 k-points, spin-polarised): 21 s (bands at 26 k-points) and 30 s (bands at 85 k-points) on 16 vCPUs (AMD EPYC).", "Together these used 2.4 vCPU-hours."]}}